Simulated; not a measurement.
{"formula": "SrSn3Te4", "space_group": "P4/mmm", "property": "band gap", "method": {"name": "HSE06, without phonons or spin–orbit coupling, but for the values that name the coupling", "program": "dft"}, "notes": ["The change that spin–orbit coupling makes to the gap is from HSE06 made self-consistent with it.", "The gap with the coupling is the one to compare with measurement.", "In our tests on 16 gaps under 4 eV, HSE06 with the coupling was 0.2 eV narrower than measured on average, and it can be 1 eV narrower in an ionic crystal.", "The remaining notes are on the crystal's structure and ground state.", "The ground state's two gaps alone don't show whether spin–orbit coupling has inverted the bands."], "caution": "Some of these results are doubtful; see the notes after them.", "structure": {"cell": {"a": 4.54, "c": 12.906}, "sites": [["Sr", "1a", 0, 0, 0], ["Sn", "1b", 0, 0, 0.5], ["Sn", "2h", 0.5, 0.5, 0.2534], ["Te", "1c", 0.5, 0.5, 0], ["Te", "1d", 0.5, 0.5, 0.5], ["Te", "2g", 0, 0, 0.2566]], "relaxed_in": "r²SCAN+rVV10", "starting_structure": "a calculated one, made by putting other elements into a structure from the Materials Project or the Crystallography Open Database and relaxing it with the learned potential PET-OMat"}, "values": {"band_gap_eV": 0.53, "gap_type": "direct", "valence_top_at": "X", "conduction_bottom_at": "X", "least_direct_gap_eV": 0.53, "band_gap_with_spin_orbit_eV": 0.27, "least_direct_gap_with_spin_orbit_eV": 0.27}, "ground_state": {"method": "r²SCAN+rVV10", "program": "dft", "energy_above_hull_meV_per_atom": 28, "band_gap_eV": 0.37, "band_gap_with_spin_orbit_eV": 0.11, "magnetic_order": "none"}, "notes_on_the_results": {"notes": ["In so narrow a gap the coupling may have inverted the bands, which this calculation doesn't check."], "on_the_method": {"known_error": "In our tests on 27 semiconductors to which it gave under 1 eV, HSE06 missed the measured gap by 0.2 eV on average."}}, "run_times": {"this_property": ["HSE06 single point with band energies, 2 runs (8 atoms): 19 s (36 k-points, bands at 4 k-points) and 26 s (72 k-points, bands at 5 k-points) on 16 vCPUs (AMD EPYC).", "HSE06+SOC single point with band energies, 4 runs (8 atoms, 36 k-points): from 90 s to 2.0 min (both of those: bands at 5 k-points) on 32 vCPUs (AMD EPYC), summing to 7.0 min.", "Together these used 4.0 vCPU-hours."]}}